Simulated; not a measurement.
{"property": "adsorption energy", "adsorbate": "CoCp2", "adsorbate_name": "bis(cyclopentadienyl)cobalt", "adsorbate_formula": "C10H10Co", "surface": "a free monolayer of h-BN", "series": ["Adsorption of the compounds MCp2 on a free monolayer of h-BN, changing the central atom M", "Adsorption of CoCp2 on layered materials, changing the material"], "definition": "The energy of the slab with one adsorbate, less those of the relaxed clean slab and the free adsorbate, so that a negative one means binding. It has no zero-point, thermal or spin–orbit term.", "method": "Plane-wave PAW DFT, with a dipole correction and Gaussian smearing of 0.01 eV, extrapolated to none. r²SCAN+rVV10 relaxed the slabs at a cutoff of 570 eV with the Γ point. rev-vdW-DF2, RPBE-D3, HSE06-D3 and ωB97M-V are self-consistent single points on those structures, at 510 eV (570 for ωB97M-V). D3 is the dftd3 library's, with zero damping for RPBE and Becke–Johnson damping for HSE06. The free adsorbate is in a box, at Γ, relaxed from a conformer that the learned potential OrbMol chose. The DFT code's cutoffs are the middle of a smooth edge, and its single points have its search for lower electronic states. Its runs with the adsorbate are spin-polarised, with the total moment held.", "slab": "The sheet has the bulk crystal's lattice, and one atom is held so that it can't drift. Its cell has 25 B and 25 N, and one adsorbate on one side, which is 0.74 per nm².", "search": "The learned potential PET-MAD with D3 and another learned potential proposed poses from 240 starts and 48 further moves. DFT took a few steps in 15 trials, and went on to relax 5. The search was for the whole molecule, and didn't look for its reactions, whose products may lie much lower. A further search with PET-MAD, from 80 more starts, let the molecule's ligands slip on its metal, and DFT's trials include its best whole poses. Starts were put in contact, so a barrier may lie between the gas and a structure here.", "known_errors": "Against 9 measured energies of hydrocarbons, N₂ and CO on graphite or graphene, r²SCAN+rVV10 passed our check. It missed them by 0.01 eV on average (3% of their mean), and changes between like cases by 0.02 eV (7%). The other methods' errors in the energies were 6% in rev-vdW-DF2 and 6% in RPBE-D3. None of those adsorbates had Co, so this case counts as unchecked. In 76 adsorptions of molecules on silicon and, less often, its oxide and nitride, mostly weak ones, the mean differences from our values corrected to CCSD(T) were 8% (0.05 eV) for r²SCAN+rVV10, 10% for rev-vdW-DF2, 12% for ωB97M-V, 15% for RPBE-D3 and 17% for HSE06-D3. In 70 random cases, two searches that were at least as thorough as this one differed by over 0.05 eV in five (by up to 1.2 eV, or about 50%), and in a sixth only one of them found a minimum with the molecule whole. So a lower structure is missed in a few per cent or more. In 25 cases, 1.3 to 2 times the area moved the energy by 0.02 eV on average (1%), and 0.19 at most. In 27 cases on nine crystalline faces, a slab half as thick again moved it by 0.01 eV on average (1%) and 0.08 at most, but on rutile TiO₂(110) the thickness moved it by up to 0.3 eV (12%).", "adsorption_energy_eV": {"r²SCAN+rVV10": -0.45, "rev-vdW-DF2": -0.41, "RPBE-D3": -0.36, "HSE06-D3": -0.45, "ωB97M-V": -0.53}, "agreement": "The 5 functionals agree on the sign. They span 0.17 eV, or 38% of r²SCAN+rVV10's value.", "in_r²SCAN+rVV10": {"geometry": {"about": "A bond here is a distance within 0.4 Å of the sum of two covalent radii, or 0.3 Å with H.", "binding": "No atom of it is within bonding distance of the surface, and it has no ordinary hydrogen bond.", "pair_that_comes_nearest_to_a_bond_ang": {"adsorbate C to surface B": 3.2}, "height_of_its_lowest_C_over_the_outermost_B_and_N_ang": 3.15, "its_most_changed_bonds_free_and_adsorbed_ang": {"Co–C": [[2.054, 2.117], [2.054, 2.116], [2.11, 2.05], [2.109, 2.051]], "C–C": [[1.442, 1.41], [1.442, 1.411], [1.414, 1.443], [1.414, 1.443]]}, "largest_move_in_the_slab_but_for_H_ang": {"N": 0.04}, "shortest_distance_to_its_periodic_images_ang": 8.13}, "parts_of_the_energy_eV": {"straining_the_slab": 0.01, "straining_the_adsorbate": 0.0, "joining_the_two_in_those_shapes": -0.46}, "rVV10's_term_within_the_whole_eV": -0.3, "bader_charges_e": {"net_on_the_adsorbate's_atoms": 0.02}, "dipole_of_the_free_adsorbate_debye": 0.04, "shift_of_the_vacuum_level_on_adsorption_eV": -0.08, "moments_muB": {"free_adsorbate": 1.0, "clean_slab": 0.0, "slab_with_the_adsorbate": 1.0, "of_which_on_the_adsorbate_by_hirshfeld": 0.97}, "structure": {"about": "In Å, from the slab's nearest atom, with z along the outward normal.", "cell_ang": [[12.503, 0.0, 0.0], [-6.251, 10.828, 0.0], [0.0, 0.0, 21.0]], "adsorbate": ["Co -0.04 1.39 4.92", "C 0.49 2.48 3.23", "C -0.90 2.25 3.19", "C -1.09 0.83 3.25", "C 0.18 0.18 3.19", "C 1.16 1.20 3.23", "H 0.98 3.44 3.25", "H -1.67 3.00 3.20", "H -2.05 0.33 3.27", "H 0.35 -0.88 3.20", "H 2.23 1.05 3.26", "C -0.90 2.25 6.65", "C -1.10 0.83 6.59", "C 0.18 0.19 6.65", "C 1.16 1.20 6.61", "C 0.49 2.48 6.61", "H -1.67 3.00 6.63", "H -2.05 0.33 6.56", "H 0.35 -0.88 6.64", "H 2.23 1.05 6.58", "H 0.98 3.44 6.59"], "nearest_atoms_of_the_slab": ["B 0.00 0.00 0.00", "B -1.25 2.16 0.00", "N 1.25 3.61 0.00", "N -1.25 3.61 0.00", "N 2.50 1.44 0.00", "B -2.50 0.00 0.02", "N 1.25 -0.73 0.00", "B 1.25 2.16 -0.01", "B 2.50 0.00 0.01", "N 0.00 1.44 -0.03", "N -2.50 1.44 0.01", "B 0.00 4.33 0.01", "N -1.25 -0.73 0.01", "B 1.25 -2.17 0.02", "B -2.50 4.33 0.02", "B 2.50 4.33 0.03", "B 3.75 2.16 0.03", "N 0.00 -2.89 0.04", "B -1.25 -2.17 0.03", "N -3.75 -0.72 0.05", "N -3.75 3.61 0.04", "B -3.75 2.16 0.03"]}}, "orbital_levels_from_the_vacuum_eV": {"about": "A thin slab's edges differ from a thick crystal's, and may be those of either face. An empty level within 1.2 eV of the vacuum is left out.", "r²SCAN+rVV10": {"clean_slab_over_the_whole_zone": {"highest_filled": -6.03}, "free_adsorbate": {"highest_filled": -3.04, "lowest_empty": -2.17}, "clean_slab_on_the_mesh": {"highest_filled": -6.44}, "with_the_adsorbate_on_the_mesh": {"highest_filled": -3.22, "lowest_empty": -2.36, "shares_of_those_on_the_adsorbate": [0.98, 0.98]}}, "HSE06": {"clean_slab_over_the_whole_zone": {"highest_filled": -6.57}, "free_adsorbate": {"highest_filled": -3.93, "lowest_empty": -1.5}, "clean_slab_on_the_mesh": {"highest_filled": -7.0}, "with_the_adsorbate_on_the_mesh": {"highest_filled": -4.09, "lowest_empty": -1.67, "shares_of_those_on_the_adsorbate": [0.98, 0.97]}}}, "runs_below": "They are those on the slab with its adsorbate, and any that ran out of memory. The references' had like inputs, and are left out with their warnings. The first steps were stopped after six on purpose, which the DFT code can call a failure.", "run_times": ["relaxations with a learned potential, and not DFT (71 atoms): 37 s on one shared H100.", "search for poses with the learned potential PET-MAD-S 1.6.0 and D3, 2 runs (71 atoms): 813 to 1,462 s each on 16 vCPUs (AMD EPYC).", "r²SCAN+rVV10 first steps from several poses in the DFT code, 4 runs (71 atoms): 255 to 813 s each on 8 vCPUs (AMD EPYC, Intel Xeon).", "r²SCAN+rVV10 relaxation, 7 runs (71 atoms): 46 to 331 s each on 8 vCPUs (AMD EPYC, Intel Xeon).", "r²SCAN+rVV10 single point, 2 runs (71 atoms): 116 to 140 s each on 8 vCPUs (AMD EPYC, Intel Xeon).", "rev-vdW-DF2 and RPBE single points (71 atoms): 62 s on 8 vCPUs (AMD EPYC).", "HSE06 single point (71 atoms): 579 s on 8 vCPUs (Intel Xeon).", "run in the DFT code that needed more memory: 364 s on 8 vCPUs (AMD EPYC).", "ωB97M-V single point (71 atoms): 676 s on 16 vCPUs (AMD EPYC)."]}